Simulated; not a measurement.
{"formula": "TiGe2O6", "space_group": "C2/c", "property": "relaxed structure and formation energy", "method": {"name": "r²SCAN", "program": "dft", "known_error": "On oxides and halides in our tests, it missed measured formation enthalpies by 0.07 eV per atom and volumes by 1% on average. Its competing phases and elements may have used any of our builds. Put on one zero, their energies agreed within 0.13 meV per atom in nine of ten, but about one magnetic run in fifty ended in another state."}, "notes": ["The hull is built from a list of measured and predicted phases of these elements, in the same method. Most of those were relaxed by a learned potential and then loosely by DFT, which in a few left the potential's cell as it was.", "In our tests the cohesive energies of 22 transition metals missed by 0.4 eV per atom on average, and a compound carries its elements' errors in proportion.", "A label such as O1 counts that element's sites, in the structure's order.", "The formation energy is relative to ω-Ti (lower in r²SCAN than its usual form), diamond Ge and O₂ molecules.", "The relaxed crystal is itself among the listed phases, one from the Materials Project.", "In a wide-gap oxide of Ti, V, Nb, Ta, Mo or W, the gap in r²SCAN is typically 0 to 15% below the measured edge of absorption, by our tests."], "values": {"formation_energy_eV_per_atom": -2.269, "energy_above_hull_meV_per_atom": 51, "cohesive_energy_eV_per_atom": 5.55, "band_gap_eV": 3.81, "gap_is_direct": false, "least_direct_gap_eV": 3.87, "density_g_per_cm3": 4.15, "volume_Å3_per_atom": 12.86, "magnetic_order": "none", "dimensions_of_bonding": 3, "is_polar": false, "nearest_neighbours_Å": {"Ge–O": 1.73, "Ti–O": 1.82}, "neighbours": {"Ti": "6 O (2 at 1.82, 2 at 2.02 and 2 at 2.10 Å) [TiO₆ octahedron, uneven bonds, angles 73 to 103°]", "Ge": "4 O (2 at 1.73, 1 at 1.74 and 1 at 1.77 Å) [GeO₄ tetrahedron, angles 104 to 115°]", "O1": "1 Ge at 1.77 Å and 2 Ti at 2.02 and 2.10 Å", "O2": "2 Ge at 1.73 Å (132° apart)", "O3": "1 Ge at 1.74 Å and 1 Ti at 1.82 Å (Ge–O–Ti 149°)"}, "shortest_distances_of_other_pairs_Å": {"Ge–Ge": 3.17, "Ti–Ge": 3.27, "Ti–Ti": 3.32}, "lowest_mixture_of_other_formulas": [{"formula": "GeO2", "space_group": "P4_2/mnm", "share_of_atoms": 0.667, "formation_energy_eV_per_atom": -1.818, "structure_is_from": "the Materials Project"}, {"formula": "TiO2", "space_group": "I4_1/amd", "share_of_atoms": 0.333, "formation_energy_eV_per_atom": -3.326, "structure_is_from": "the Materials Project"}], "energy_above_that_mixture_meV_per_atom": 51}, "structure": {"cell": {"a": 9.968, "b": 8.891, "c": 5.554, "beta": 109.84}, "sites": [["Ti", "4e", 0, 0.1019, 0.25], ["Ge", "8f", 0.2049, 0.4139, 0.2571], ["O", "8f", 0.1076, 0.0681, 0.6252], ["O", "8f", 0.1345, 0.4768, 0.9442], ["O", "8f", 0.1418, 0.23, 0.2447]], "relaxed_in": "r²SCAN", "before_relaxation": {"source": "a calculated one from the Materials Project", "space_group": "P2_1/c", "cell": {"a": 9.951, "b": 9.041, "c": 5.612, "beta": 105.09}, "sites": [["Ti", "4e", 0.2501, 0.1435, 0.0114], ["Ge", "4e", 0.0405, 0.6637, 0.318], ["Ge", "4e", 0.456, 0.6674, 0.6545], ["O", "4e", 0.1087, 0.0189, 0.8505], ["O", "4e", 0.1123, 0.7472, 0.0986], ["O", "4e", 0.1445, 0.1829, 0.2686], ["O", "4e", 0.3592, 0.1883, 0.7602], ["O", "4e", 0.3856, 0.7223, 0.3483], ["O", "4e", 0.3867, 0.0125, 0.1627]]}}, "notes_on_the_results": {"notes": ["DFT reaches this structure both by itself and after a learned potential has taken the relaxation's first steps. No distortion of lower symmetry was looked for, except any that an order of spins or orbitals brings, so the crystal may be unstable against one.", "The crystal's relaxation began in space group P2_1/c with 36 atoms in the primitive cell, and ended within 0.03 Å of the higher symmetry of space group C2/c.", "Through its 6 O, Ti shares edges with 2 Ti, and corners with 6 Ge. Through its 4 O, Ge shares corners with 3 Ti and 2 Ge (Ge–O–Ge 132°).", "The TiO₂ in the mixture lies 14 meV per atom below its usual form, which is in space group P4_2/mnm (COD 9001681).", "Another structure of this formula, one from the Materials Project in space group P2_1/c, is level with the crystal, and has nearly the same volume.", "No moments survive from a start with parallel spins.", "The band gap is indirect, from the zone-boundary point k = (1, 0, 0) to a point near k = (0, 0.62, 0). At their nearest, the two edges' k-points lie 0.27 Å⁻¹ apart. The least direct gap lies at the zone-boundary point k = (1, 0, 0). Here k is in the reciprocal axes of the conventional cell."]}, "run_times": {"relaxation_and_ground_state": ["The learned potential PET-MAD, first guess at the structure, which DFT may not use (36 atoms): 21 s on 4 vCPUs (Intel Xeon).", "r²SCAN single point, 3 runs: from 8 s (18 atoms, 168 k-points) to 13 s (36 atoms, 20 k-points, spin-polarised) on 16 vCPUs (AMD EPYC), summing to 31 s.", "r²SCAN single point (18 atoms, 36 k-points, spin-polarised): 17 s on 4 vCPUs (AMD EPYC).", "r²SCAN relaxation, 5 runs: from 8 s (18 atoms, 36 k-points, 2 steps) to 22 s (36 atoms, 84 k-points, 2 steps) on 16 vCPUs (AMD EPYC), summing to 87 s.", "r²SCAN single point with band energies (18 atoms, 36 k-points, bands at 97 k-points): 11 s on 16 vCPUs (AMD EPYC).", "r²SCAN single point with band energies (18 atoms, 36 k-points, bands at 14 k-points): 13 s on 4 vCPUs (AMD EPYC).", "Together these used 38 vCPU-minutes."]}}